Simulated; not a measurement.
{"formula": "BaGeO3", "space_group": "P2_12_12_1", "property": "point defect", "of": {"defect": "interstitial Ge"}, "method": {"name": "HSE06 supercell at one k-point, with the atoms held where r²SCAN left them after a search in PBEsol, and corrected for its size", "program": "VASP 6.6.1, with our DFT code for the band gap and the permittivities, and pydefect 0.10.1 for the correction", "known_error": "This sort of defect wasn't checked systematically, but donors' levels deeper than 0.1 eV were 0.3 eV from measured ones on average, and anion vacancies' 0.5 eV."}, "notes": ["Charges from +4 to −2 were calculated, in a supercell of 80 atoms whose images lie 10.9 Å apart. There, at one mean-value k-point, away from Γ, VASP relaxed 26 defect structures with PBEsol, and then, with r²SCAN, the best at each charge that the defect held. A relaxation stops, often at its first step in the second functional, once it is predicted to gain under 4 meV more in the first or 8 meV in the second, and that gain is counted. One that runs out of steps may have up to 50 meV left. The size correction (after Kumagai and Oba) uses a static permittivity of 10.2 to 11.7 by axis.", "Only its likeliest places were calculated, so a lower one may have been missed. Only the nearest neighbours are listed, so longer bonds may be left out.", "The remaining notes are on the crystal's structure and ground state.", "A real form can lie above another if it is made at high pressure or temperature. DFT can also misrank two forms, as r²SCAN puts rutile above anatase, and hcp Co above bcc.", "The gap in r²SCAN is typically 20 to 30% too narrow, by our tests."], "caution": "Some of these results are doubtful; see the notes after them.", "structure": {"cell": {"a": 4.625, "b": 5.735, "c": 12.875}, "sites": [["Ba", "4a", 0.2237, 0.1828, 0.3606], ["Ge", "4a", 0.1742, 0.8074, 0.5762], ["O", "4a", 0.2099, 0.2865, 0.9492], ["O", "4a", 0.2368, 0.1026, 0.5884], ["O", "4a", 0.2443, 0.6156, 0.6757]], "relaxed_in": "r²SCAN", "starting_structure": "a calculated one from the Materials Project"}, "values": {"host_band_gap_eV": 5.49, "stable_charges": [4, 2, -2], "transition_levels": [{"charges": "+4/+2", "above_valence_band_eV": 1.9, "below_conduction_band_eV": 3.58}, {"charges": "+2/-2", "above_valence_band_eV": 4.16, "below_conduction_band_eV": 1.33}]}, "ground_state": {"method": "r²SCAN", "program": "our DFT code", "energy_above_hull_meV_per_atom": 15, "magnetic_order": "none"}, "notes_on_the_results": {"notes": ["VASP then ran HSE06 on seven of the defect's structures and on the perfect cell, with the atoms held. Those are the states that were stable in r²SCAN or might become so, and the hybrid hasn't tested any other charge. The valence-band top is the perfect cell's highest level, moved by r²SCAN's step from its k-point to the true top, and the gap of 5.5 eV is HSE06's by our DFT code.", "As the Fermi level rises through the gap, the defect's charge goes from +4 to +2, then −2. (+4/+2) lies 1.90 eV above the valence-band top and 3.58 eV below the conduction-band bottom. It takes more than one electron at once (negative U), and there the charge +3 lies 0.54 eV higher. (+2/−2) lies 4.16 eV above the valence-band top and 1.33 eV below the conduction-band bottom. It takes more than one electron at once (negative U), and there the charge +1 lies 0.16 eV higher, 0 lies 0.39 eV higher and −1 lies 0.37 eV higher.", "Counting from the valence-band top, the study from r²SCAN's energies, in the same gap, has (+4/+2) at 1.84 eV; (+2/−2) at 4.10 eV.", "At a charge of +2, it has 3 O at 1.92 to 1.97 Å, and one O atom has moved 0.8 Å towards it. At a charge of +4, it has 4 O at 1.77 to 1.81 Å, and 3 O atoms have moved 0.8 to 0.9 Å towards it. At a charge of −2, it has 1 O at 1.89 Å, and one O atom has moved 1.9 Å off its site.", "At a charge of +4, +2 and −2 at least one starting structure didn't settle, or rearranged the whole cell, and is left out.", "HSE06 often makes so wide a gap too narrow, by a few tenths of an eV or, in the widest, by over 2 eV, so levels may lie further from one edge or both than is given, and one just inside the true gap may be missed.", "The remaining notes are on the crystal's structure and ground state.", "The crystal lies 15 meV per atom above another structure of this formula, one from OQMD in space group C2/c."]}, "run_times": {"this_property": ["Our DFT code, r²SCAN single point (20 atoms, 24 k-points): 19 s on 4 vCPUs (Intel Xeon 6975P-C).", "Our DFT code, HSE06 single point with band energies (20 atoms, 18 k-points, bands at 2 k-points): 2.7 min on 16 vCPUs (Intel Xeon).", "Our DFT code, r²SCAN single point with band energies (20 atoms, 64 k-points, bands at 4 k-points): 25 s on 4 vCPUs (Intel Xeon 6975P-C).", "Our DFT code, r²SCAN DFPT Γ-point phonons, permittivity and Born charges with their ground state (20 atoms, 24 k-points, further k-points of its own for the field's response): 7.3 min on 4 vCPUs (Intel Xeon Platinum 8259CL).", "pydefect, finite-size charge corrections, 35 runs: 2 to 3 s each on 4 vCPUs, summing to 90 s.", "Its runs, timed or not, include those on the perfect crystal, and the semilocal search for the defect's structures."]}}